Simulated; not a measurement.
{"material": "amorphous SiO₂/largely crystalline HfO₂ with an oxide layer of 50% Ga and 50% Po", "family": "dipole layers between amorphous silica and largely crystalline hafnia", "design": {"dopant": "Ga", "codopant": "Po", "share": 50}, "added_cations_1e14_per_cm2": {"Ga": 3.63, "Po": 3.63}, "method": "Learned potentials made this structure. NEP89 quenched the two films, and PET-MAD relaxed them, and then, with every mass set to 25 u, melted the middle of the stack at 5000 K, held it at 3200 K for 4.5 ps, cooled it to 1400 K in 9 ps and then to 100 K, and relaxed it. r²SCAN at 500 eV (PAW, Γ point, dipole correction) then relaxed it for up to 12 steps, towards 0.12 eV/Å. Atoms tagged 0 stayed where the potentials put them, and those tagged 2 moved as one body. The undoped stacks' and crystalline oxides' values were calculated beforehand in the DFT code, with the same PAW files. A threshold shift is the vacuum step of a blank, which is the same stack with a layer of HfO₂, less this stack's.", "check_against_measurements": "This method missed its check: for six elements, differences between mean shifts were 0.32 V off, where 0.25 was allowed and predicting no change gives 0.44. That supports a large change's direction, and not its size. The other quantities are unchecked. No measured shift was compared for Ga. No measured shift was compared for Po.", "limits": "There is no silicon channel, gate metal or fixed charge, and the layer was put at the interface by hand. The potentials have no explicit long-range electrostatics. PET-MAD's energies favour large dipoles more than r²SCAN's do, so it probably exaggerates differences between layers. The slab's free faces can set its gap. The melt's height is fixed by an assumed volume for each oxide, which the added thickness mostly repeats.", "note": "This is one small glass. Its step scatters from glass to glass by 0.6 to 1.2 V, depending on the layer, so only the mean of many is a prediction. A state's shares are as the DFT code divides it among the atoms, and another division would give other shares.", "zero_of_the_shifts": "The blank only adds HfO₂ to HfO₂, which should shift nothing, yet its vacuum step lies 0.26 ± 0.05 V from that of the stack with no layer, for an unknown cause. So the zero of these shifts is unsure by about that much, and those from the blank were mostly more negative than the measured ones.", "threshold_shift_of_all_cells_V": {"mean": -0.516, "standard_error": 0.066, "cells": 127, "mean_from_the_stack_with_no_layer": -0.252}, "r2SCAN": {"vacuum_step_hafnia_less_silica_eV": -1.776, "slab_gap_eV": 2.974, "highest_filled_state_shares": {"Si": 0.01, "O": 0.94, "Hf": 0.01, "Ga": 0.04, "Po": 0.01}, "lowest_empty_state_shares": {"Si": 0.01, "O": 0.47, "Hf": 0.03, "Ga": 0.01, "Po": 0.47}, "threshold_shift_V": 0.615, "largest_force_left_eV_per_angstrom": 0.528, "dopants": {"Ga": {"effective_coordination_number": 3.89, "oxygen_bond_angstrom": 1.853, "share_of_its_oxygens_on_Si": 0.46, "share_of_its_oxygens_on_Hf": 0.31}, "Po": {"effective_coordination_number": 4.04, "oxygen_bond_angstrom": 2.127, "share_of_its_oxygens_on_Si": 0.44, "share_of_its_oxygens_on_Hf": 0.62}}, "Si_O_Si_bridges": 38, "oxygens_on_one_Si": 20, "O_O_bonds": 0}, "structure_from_the_learned_potentials": {"cell_angstrom": [10.5, 10.5, 29.0], "elements": "Si Si O O Si O Si O Si Si O O O O O O Si O O Si O O Si O O O O O Si O O O O Si O O Si Si O O Si O Si Si O O Si Si O O O O O O Si O O O O O O O Si O O Si O Si Si O O Si O O O O O O Hf O Hf O O O Hf O O O O O O O Hf O O Hf O O O Hf O Hf Hf Hf Hf O Hf O Hf Hf O Hf O O O O O Hf O O Hf Hf O O Hf Hf O O O O O O O O O Hf Hf O O O Hf O Hf Hf O O O Ga O Po O Ga O Po O O Ga O O O Po Po O O Ga O", "tags": "0101000011100001110111100100111111100110000111000101011000111001111011102221111221112111112212221111212212212112212121122121211112111222112111121111111111111111111111", "positions_angstrom": [[4.026, 0.804, 6.03], [5.178, 4.039, 14.106], [7.85, 9.579, 5.184], [7.456, 6.338, 10.248], [6.425, 9.243, 5.942], [7.815, 1.216, 8.398], [9.622, 6.257, 5.859], [5.628, 2.714, 8.677], [4.602, 7.793, 10.76], [2.573, 2.372, 10.69], [0.927, 5.609, 12.114], [0.784, 2.546, 5.339], [5.471, 4.987, 5.39], [0.204, 5.222, 5.159], [9.85, 6.064, 7.478], [5.314, 7.58, 9.302], [6.713, 1.84, 9.441], [1.977, 9.545, 8.968], [6.724, 6.075, 7.451], [6.353, 6.327, 9.052], [0.026, 4.55, 9.725], [3.576, 3.524, 10.13], [0.385, 4.345, 11.301], [9.876, 7.841, 5.512], [8.093, 5.905, 5.35], [5.131, 0.669, 13.021], [2.8, 4.302, 5.278], [1.184, 4.244, 7.352], [0.134, 0.73, 15.896], [5.818, 0.729, 10.218], [1.4, 6.646, 8.845], [1.945, 1.807, 9.313], [5.552, 2.616, 14.879], [4.619, 3.916, 8.975], [5.481, 5.076, 9.612], [3.598, 0.368, 7.564], [8.024, 10.09, 8.308], [9.445, 8.896, 14.154], [9.787, 0.617, 17.304], [4.524, 2.376, 5.874], [1.084, 0.961, 5.642], [5.212, 10.276, 5.558], [9.383, 9.387, 5.754], [9.611, 9.386, 10.995], [9.545, 3.719, 11.986], [7.493, 1.787, 16.456], [1.238, 4.073, 5.74], [2.177, 0.593, 8.352], [4.113, 4.438, 7.531], [1.554, 5.523, 14.983], [6.049, 7.687, 5.543], [2.972, 7.807, 10.615], [2.629, 0.649, 5.162], [8.41, 9.466, 9.809], [7.63, 8.135, 16.425], [6.734, 9.429, 7.544], [9.28, 9.691, 7.359], [1.032, 0.646, 7.23], [7.592, 2.646, 10.506], [1.418, 3.126, 11.498], [0.284, 8.383, 10.502], [10.432, 10.447, 5.061], [4.257, 4.004, 5.974], [8.968, 2.2, 19.309], [8.121, 6.017, 13.051], [1.645, 8.091, 9.652], [10.034, 0.451, 11.181], [0.467, 5.274, 8.372], [5.864, 0.055, 11.688], [9.274, 8.85, 12.539], [7.398, 0.32, 12.234], [6.55, 6.152, 5.857], [5.437, 9.851, 23.127], [7.902, 8.432, 21.785], [2.887, 9.975, 23.24], [1.525, 0.008, 16.312], [3.706, 3.138, 19.887], [6.186, 7.449, 16.753], [7.821, 0.864, 18.305], [10.41, 10.003, 23.283], [9.738, 1.428, 22.931], [7.413, 9.386, 17.484], [0.12, 8.241, 21.187], [8.92, 7.345, 17.057], [9.505, 4.766, 22.798], [6.456, 10.38, 19.57], [9.152, 10.054, 19.519], [2.166, 6.495, 19.583], [2.897, 1.77, 14.644], [0.223, 4.641, 21.193], [2.998, 6.632, 23.168], [7.926, 4.58, 21.614], [9.18, 8.002, 19.134], [0.502, 3.091, 23.077], [8.371, 6.458, 23.258], [6.658, 10.036, 21.557], [5.233, 4.857, 15.519], [0.531, 8.116, 18.127], [5.212, 5.314, 21.043], [0.535, 6.935, 16.505], [5.466, 1.376, 21.322], [5.801, 8.536, 18.799], [4.141, 8.315, 22.679], [1.831, 3.087, 21.551], [4.43, 6.313, 16.639], [2.654, 8.342, 21.265], [1.543, 10.038, 21.634], [2.632, 9.422, 13.604], [4.193, 1.128, 22.931], [4.486, 1.406, 19.235], [5.378, 4.943, 18.087], [9.564, 8.107, 22.835], [0.311, 6.518, 23.139], [7.245, 7.359, 19.607], [2.732, 4.88, 21.324], [0.279, 4.89, 17.185], [5.719, 1.819, 23.939], [6.669, 3.76, 17.091], [1.546, 10.08, 19.595], [8.589, 3.038, 23.639], [6.867, 6.407, 21.741], [3.82, 5.058, 19.396], [7.977, 0.948, 22.21], [0.208, 1.197, 21.265], [4.261, 5.016, 22.833], [9.846, 4.301, 19.089], [2.552, 7.768, 16.683], [4.02, 7.061, 14.729], [6.15, 4.282, 12.87], [3.418, 3.092, 23.002], [9.711, 6.204, 19.616], [7.746, 4.637, 15.612], [4.466, 9.976, 15.887], [5.49, 6.844, 23.115], [2.671, 1.224, 21.41], [1.625, 6.542, 21.57], [0.165, 1.031, 19.144], [5.246, 9.097, 11.468], [5.95, 4.371, 23.619], [9.847, 10.422, 14.676], [8.767, 1.819, 11.811], [4.059, 9.796, 18.842], [2.495, 8.369, 18.77], [6.779, 2.885, 22.7], [7.971, 8.613, 14.906], [0.191, 2.343, 15.594], [8.104, 4.345, 18.217], [3.322, 8.765, 15.121], [0.969, 2.904, 19.367], [8.978, 4.539, 14.093], [5.342, 8.414, 20.989], [3.226, 0.803, 16.168], [8.209, 2.397, 13.729], [2.781, 6.106, 13.186], [3.609, 4.268, 13.577], [3.106, 1.158, 11.534], [6.687, 5.766, 11.864], [6.139, 2.169, 18.466], [4.941, 6.592, 11.842], [3.378, 1.854, 17.619], [1.81, 3.738, 16.181], [6.813, 1.049, 14.594], [10.477, 7.824, 14.814], [2.961, 5.093, 17.438], [3.214, 0.621, 13.259], [4.299, 7.2, 18.584]]}, "structure_after_r2SCAN": {"cell_angstrom": [10.5, 10.5, 29.0], "elements": "Si Si O O Si O Si O Si Si O O O O O O Si O O Si O O Si O O O O O Si O O O O Si O O Si Si O O Si O Si Si O O Si Si O O O O O O Si O O O O O O O Si O O Si O Si Si O O Si O O O O O O Hf O Hf O O O Hf O O O O O O O Hf O O Hf O O O Hf O Hf Hf Hf Hf O Hf O Hf Hf O Hf O O O O O Hf O O Hf Hf O O Hf Hf O O O O O O O O O Hf Hf O O O Hf O Hf Hf O O O Ga O Po O Ga O Po O O Ga O O O Po Po O O Ga O", "tags": "0101000011100001110111100100111111100110000111000101011000111001111011102221111221112111112212221111212212212112212121122121211112111222112111121111111111111111111111", "positions_angstrom": [[4.026, 0.804, 6.03], [4.979, 4.233, 13.995], [7.85, 9.579, 5.184], [7.39, 6.514, 10.214], [6.425, 9.243, 5.942], [7.815, 1.216, 8.398], [9.622, 6.257, 5.859], [5.628, 2.714, 8.677], [4.548, 7.83, 10.693], [2.569, 2.415, 10.582], [0.946, 5.649, 12.085], [0.784, 2.546, 5.339], [5.471, 4.987, 5.39], [0.204, 5.222, 5.159], [9.85, 6.064, 7.478], [5.177, 7.556, 9.209], [6.729, 1.858, 9.427], [1.961, 9.57, 8.97], [6.724, 6.075, 7.451], [6.312, 6.375, 9.017], [0.043, 4.552, 9.73], [3.588, 3.579, 10.11], [0.428, 4.355, 11.296], [9.876, 7.841, 5.512], [8.093, 5.905, 5.35], [5.008, 0.624, 12.938], [2.8, 4.302, 5.278], [1.184, 4.244, 7.352], [0.042, 1.303, 15.691], [5.848, 0.738, 10.192], [1.386, 6.66, 8.851], [1.938, 1.904, 9.19], [5.13, 2.701, 14.567], [4.65, 3.937, 8.964], [5.542, 5.071, 9.614], [3.598, 0.368, 7.564], [8.024, 10.09, 8.308], [9.495, 9.325, 14.04], [9.515, 1.083, 16.958], [4.524, 2.376, 5.874], [1.084, 0.961, 5.642], [5.212, 10.276, 5.558], [9.383, 9.387, 5.754], [9.615, 9.501, 10.907], [9.604, 3.74, 12.01], [7.119, 2.155, 16.354], [1.238, 4.073, 5.74], [2.177, 0.593, 8.352], [4.113, 4.438, 7.531], [1.544, 5.97, 14.97], [6.049, 7.687, 5.543], [2.913, 7.871, 10.622], [2.629, 0.649, 5.162], [8.373, 9.488, 9.804], [7.645, 8.587, 16.29], [6.734, 9.429, 7.544], [9.28, 9.691, 7.359], [1.032, 0.646, 7.23], [7.596, 2.68, 10.5], [1.464, 3.143, 11.476], [0.253, 8.442, 10.467], [10.432, 10.447, 5.061], [4.257, 4.004, 5.974], [9.068, 2.626, 19.09], [8.081, 6.079, 12.913], [1.61, 8.115, 9.629], [9.998, 0.58, 11.051], [0.467, 5.274, 8.372], [5.852, 0.065, 11.653], [9.287, 9.076, 12.47], [7.337, 0.427, 12.282], [6.55, 6.152, 5.857], [5.544, 10.325, 22.92], [8.01, 8.905, 21.577], [2.995, 10.448, 23.033], [1.379, 0.894, 16.631], [3.522, 3.58, 19.618], [6.238, 7.805, 16.533], [7.783, 1.329, 18.146], [10.518, 10.476, 23.076], [9.846, 1.902, 22.723], [7.291, 9.862, 17.263], [0.231, 8.732, 20.989], [8.943, 7.85, 16.951], [9.613, 5.239, 22.59], [6.505, 10.806, 19.392], [9.223, 10.495, 19.247], [2.211, 6.969, 19.395], [2.507, 1.779, 14.332], [0.322, 4.908, 20.893], [3.106, 7.106, 22.961], [8.034, 5.054, 21.406], [9.264, 8.414, 19.019], [0.61, 3.565, 22.87], [8.479, 6.931, 23.051], [6.766, 10.51, 21.35], [5.125, 5.005, 15.453], [0.582, 8.557, 17.997], [5.311, 5.746, 20.842], [0.593, 7.388, 16.336], [5.574, 1.849, 21.114], [5.83, 8.975, 18.617], [4.249, 8.788, 22.471], [1.939, 3.561, 21.344], [4.492, 6.657, 16.45], [2.762, 8.815, 21.057], [1.651, 10.511, 21.427], [2.538, 9.451, 13.474], [4.301, 1.602, 22.724], [4.497, 1.882, 19.061], [5.379, 5.408, 17.959], [9.671, 8.58, 22.628], [0.419, 6.991, 22.932], [7.284, 7.818, 19.414], [2.84, 5.353, 21.116], [0.161, 5.455, 17.087], [5.827, 2.292, 23.732], [6.618, 4.143, 17.009], [1.628, 10.57, 19.388], [8.697, 3.511, 23.432], [6.975, 6.88, 21.533], [3.84, 5.551, 19.233], [8.085, 1.421, 22.002], [0.333, 1.768, 20.984], [4.369, 5.489, 22.625], [9.757, 4.725, 18.92], [2.573, 8.251, 16.506], [4.133, 7.342, 14.584], [6.007, 4.436, 12.803], [3.526, 3.566, 22.794], [9.699, 6.639, 19.637], [7.653, 4.871, 15.481], [4.452, 10.41, 15.674], [5.598, 7.318, 22.907], [2.779, 1.697, 21.202], [1.733, 7.015, 21.362], [0.206, 1.353, 18.697], [5.286, 9.095, 11.378], [6.058, 4.844, 23.412], [10.019, 10.858, 14.432], [8.739, 1.891, 11.832], [4.108, 10.282, 18.646], [2.548, 8.846, 18.566], [6.887, 3.358, 22.492], [8.025, 9.118, 14.798], [0.035, 2.893, 15.352], [8.042, 4.849, 18.101], [3.48, 9.046, 14.939], [0.914, 3.352, 18.378], [8.921, 4.654, 14.015], [5.419, 8.882, 20.789], [3.189, 1.252, 15.932], [8.035, 2.596, 13.689], [2.639, 6.383, 13.161], [3.43, 4.562, 13.523], [3.091, 1.109, 11.3], [6.603, 5.884, 11.799], [6.217, 2.705, 18.552], [4.84, 6.653, 11.784], [3.729, 2.367, 17.253], [1.642, 4.118, 16.419], [6.534, 1.282, 14.515], [10.508, 8.262, 14.698], [2.936, 5.534, 17.322], [3.074, 0.652, 13.036], [4.32, 7.654, 18.371]]}, "run_times": ["melt and quench of 2 cells with the learned potential PET-MAD, 64 runs (166 atoms): 2,006 to 6,921 s each on 4 vCPUs (AMD EPYC, Intel Xeon).", "r²SCAN relaxation, 128 runs (166 atoms): 451 to 1,874 s each on 16 vCPUs (AMD EPYC, Intel Xeon).", "HSE06 single point, 4 runs (166 atoms): 658 to 1,834 s each on 16 vCPUs (AMD EPYC, Intel Xeon)."]}